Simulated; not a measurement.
{"formula": "Ba3SeS2", "space_group": "Immm", "property": "lattice thermal conductivity", "of": {"temperature_K": 600}, "method": {"name": "the phonons' Boltzmann equation with three-phonon, four-phonon and isotope scattering, and wave-like tunnelling between branches, on forces from r²SCAN+rVV10", "program": "The DFT code, phono3py 4.13 and FourPhonon 1.3, with our own scripts for the force constants", "known_error": "In our test of r²SCAN near 300 K on 7 crystals with such strongly damped phonons, it was typically a factor of 1.4 from the measured value, and mostly too low."}, "notes": ["Se and S are ordered here on sites with like surroundings, over which a real sample may mix them at random. The conductivity is the ordered model's. Scattering by disorder is left out, so the disordered alloy's may be several times lower, above all where it mixes unlike masses.", "The conductivity is a mean over directions, for the perfect lattice as it is at 0 K, whether or not that survives to this temperature.", "The force constants were fitted to the forces in 156 randomly displaced supercells, with Born charges found by perturbation theory with r²SCAN.", "The strongest bonds set the cubic forces' share, which says little of a loosely held atom.", "The carriers' medians are weighted by the heat that each mode carries, and that of the free path needn't be the product of the other two. These medians follow whichever modes still carry the heat, so more scattering can raise them.", "Branches are counted from the lowest at each wavevector.", "The phonons' mesh has 2,210 wavevectors, and a listed mode's share of the heat is that of all its equivalent wavevectors together. The modes nearest Γ also stand for the longer waves that the mesh misses, so their shares, and those of the lowest frequencies, depend on the mesh.", "Tunnelling between branches is in the conductivity, and is left out of the shares of the heat and of the medians.", "An element's sites are numbered in the order in which the structure lists them.", "Wavevectors q are in the reciprocal axes of the conventional cell.", "The remaining notes are on the crystal's structure and ground state.", "The gap in r²SCAN+rVV10 is typically 20 to 30% too narrow, by our tests."], "caution": "Some of these results are doubtful; see the notes after them.", "structure": {"cell": {"a": 4.568, "b": 6.471, "c": 13.714}, "sites": [["Ba", "2a", 0, 0, 0], ["Ba", "4i", 0, 0, 0.328], ["Se", "2d", 0.5, 0, 0.5], ["S", "4j", 0.5, 0, 0.166]], "relaxed_in": "r²SCAN+rVV10", "starting_structure": "a calculated one from the Alexandria database"}, "values": {"conductivity_W_per_m_K": 2.5, "conductivity_by_axis_W_per_m_K": {"a": 2.5, "b": 2.6, "c": 2.5}, "isotopically_pure_conductivity_W_per_m_K": 2.5, "conductivity_in_100_nm_grains_W_per_m_K": 1.7, "conductivity_by_axis_within_one_100_nm_grain_W_per_m_K": {"a": 1.8, "b": 1.8, "c": 1.6}, "frequency_below_which_heat_is_carried_in_100_nm_grains_cm-1": {"50%": 53, "90%": 98}, "percent_of_heat_by_the_lowest_three_branches_in_100_nm_grains": 69, "lattice_thermal_diffusivity_mm2_per_s": 2.1, "isochoric_heat_capacity_MJ_per_m3_K": 1.22, "heat_carriers": {"median_free_path_nm": 26, "median_speed_km_per_s": 1.9, "median_lifetime_ps": 12, "percent_of_heat_capacity_that_carries_half_the_heat": 1.4}, "frequency_below_which_heat_is_carried_cm-1": {"50%": 40, "90%": 85}, "percent_of_heat_by_frequency_cm-1": {"0 to 20": 22, "20 to 40": 28, "40 to 60": 22, "60 to 80": 15, "80 to 100": 6, "100 to 120": 4, "over 120": 2}, "percent_of_heat_by_branch": {"1": 42, "2": 19, "3": 17, "4": 4, "5": 3, "6": 3, "7 to 18": 11}, "modes_that_carry_the_most_heat": [{"branch": 1, "at": "q = (1/17, 1/13, 1/5)", "equivalent_wavevectors": 8, "frequency_cm-1": 15, "speed_km_per_s": 2.0, "lifetime_ps": 160, "percent_of_heat": 2.8}, {"branch": 3, "at": "q = (0, 1/13, 1/5)", "equivalent_wavevectors": 4, "frequency_cm-1": 24, "speed_km_per_s": 3.8, "lifetime_ps": 60, "percent_of_heat": 2.3}, {"branch": 1, "at": "q = (0, 1/13, 0)", "equivalent_wavevectors": 2, "frequency_cm-1": 8, "speed_km_per_s": 1.9, "lifetime_ps": 470, "percent_of_heat": 2.2}, {"branch": 2, "at": "q = (0, 1/13, 0)", "equivalent_wavevectors": 2, "frequency_cm-1": 8, "speed_km_per_s": 1.9, "lifetime_ps": 470, "percent_of_heat": 2.2}, {"branch": 1, "at": "q = (1/17, 0, 1/5)", "equivalent_wavevectors": 4, "frequency_cm-1": 13, "speed_km_per_s": 1.9, "lifetime_ps": 220, "percent_of_heat": 2.0}, {"branch": 1, "at": "q = (0, 0, 1/5)", "equivalent_wavevectors": 2, "frequency_cm-1": 9, "speed_km_per_s": 1.9, "lifetime_ps": 310, "percent_of_heat": 1.9}, {"branch": 2, "at": "q = (1/17, 0, 1/5)", "equivalent_wavevectors": 4, "frequency_cm-1": 13, "speed_km_per_s": 2.0, "lifetime_ps": 190, "percent_of_heat": 1.9}, {"branch": 1, "at": "q = (1/17, 0, 0)", "equivalent_wavevectors": 2, "frequency_cm-1": 8, "speed_km_per_s": 2.0, "lifetime_ps": 340, "percent_of_heat": 1.9}], "heat_capacity_weighted_anharmonic_linewidth_percent_of_frequency": 5.0, "that_linewidth_without_four_phonon_scattering_percent": 3.3, "cubic_forces_at_classical_thermal_displacements_percent_of_harmonic": 27, "four_phonon_percent_of_heat_carrying_phonons_scattering": 14, "tunnelling_percent_of_conductivity": 6}, "ground_state": {"method": "r²SCAN+rVV10", "program": "dft", "energy_above_hull_meV_per_atom": 6, "magnetic_order": "none"}, "notes_on_the_results": {"notes": ["The conductivity would be 17% higher without four-phonon scattering, and unchanged in the relaxation-time approximation.", "Our own correction for the longest sound waves, which phono3py's mesh samples poorly, gives 9% of the conductivity.", "The grains' walls are taken to scatter every phonon. The conductivity in grains includes 0.16 W/(m K) of tunnelling, which was calculated again with the walls' scattering added to the modes' widths. The values by axis within one grain include tunnelling.", "Tunnelling isn't calculated again for the mean values without four-phonon scattering and with one isotope of each element, but is held at 0.16 W/(m K).", "By the fitted force constants, the lowest optical mode at Γ is 70 cm⁻¹, moving the atoms mostly along a, with 90% of its kinetic energy on Ba (70% on Ba1 and 20% on Ba2); and the lowest mode of the waves that double the cell, at the zone-boundary point q = (0, 0, 1), is 45 cm⁻¹, moving the atoms mostly along b, with 68% of its kinetic energy on Ba (49% on Ba1 and 19% on Ba2) and 28% on Se. A mode can be low because its atoms are heavy, so these shares needn't show which atom is held most loosely.", "At 600 K its phonons are strongly damped. Heat then also shifts their frequencies, which is left out, and can change the value by a third or more.", "A separate calculation of its harmonic spectrum, by frozen waves, found no imaginary mode at its own wavevectors."]}, "run_times": {"this_property": ["Drawing of randomly displaced supercells: 1 s on 4 vCPUs (Intel Xeon).", "r²SCAN+rVV10 single point, 72 runs: from 7 s (18 atoms, 18 k-points) to 13 s (30 atoms, 12 k-points) on 16 vCPUs (AMD EPYC), summing to 11 min.", "r²SCAN+rVV10 single point, 88 runs: from 10 s (18 atoms, 2×2×2 k-mesh) to 26 s (24 atoms, 2×2×2 k-mesh) on 4 vCPUs (AMD EPYC), summing to 23 min.", "r²SCAN DFPT permittivity and Born charges with their ground state (6 atoms, 72 k-points, further k-points of its own for the field's response): 31 s on 4 vCPUs (AMD EPYC).", "phono3py and FourPhonon, phonon Boltzmann transport with three-phonon scattering and randomly sampled four-phonon processes, after a fit of force constants to given forces (6 atoms, 2,210 three-phonon q-points): 5.7 min on 16 vCPUs (AMD EPYC).", "Together these used 6.1 vCPU-hours."]}}